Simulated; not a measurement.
{"formula": "La2O2(SeO4)", "space_group": "C2/c", "property": "elastic stiffness", "method": {"name": "r²SCAN, from the stresses under strains of about 1% with the atoms relaxed, at 0 K", "program": "dft", "known_error": "In our tests of r²SCAN on semiconductors and insulators without moments, the bulk modulus was typically 6% from the measured one (167 crystals), and the shear modulus 4%, mostly too high (57)."}, "notes": ["The constants are the independent ones, in Voigt's notation, with x along a and y in the plane of a and b.", "The first three moduli are a polycrystal's, as Hill's means of Reuss's and Voigt's bounds, and they give the sound speeds and the Debye temperature. The hydrostatic bulk modulus is a single crystal's, in the limit of zero pressure. The minimum conductivity is Cahill's estimate of what vibrations alone would carry in the same solid fully disordered, at high temperature, and isn't the crystal's.", "An elastically stable crystal can still have unstable vibrations.", "The remaining notes are on the crystal's structure and ground state.", "The gap in r²SCAN is typically 20 to 30% too narrow, by our tests."], "values": {"bulk_modulus_GPa": 109, "shear_modulus_GPa": 41.1, "young_modulus_GPa": 110, "poisson_ratio": 0.33, "elastically_stable": true, "elastic_constants_GPa": {"C11": 148, "C12": 94.9, "C13": 81.1, "C22": 156, "C23": 82.7, "C33": 164, "C44": 66.5, "C55": 41.4, "C66": 41.3, "C15": -12.6, "C25": 6.6, "C35": 8.2, "C46": -3.0}, "density_g_per_cm3": 5.81, "hydrostatic_bulk_modulus_GPa": 109, "bulk_modulus_bounds_GPa": [109, 109], "shear_modulus_bounds_GPa": [38.5, 43.8], "universal_anisotropy_index": 0.68, "bulk_over_shear_modulus": 2.66, "young_moduli_along_x_y_z_GPa": [74.3, 83.9, 107], "linear_compressibilities_along_x_y_z_per_TPa": [3.28, 2.79, 3.07], "longitudinal_sound_speed_km_per_s": 5.32, "transverse_sound_speed_km_per_s": 2.66, "mean_sound_speed_km_per_s": 2.99, "debye_temperature_K": 365, "minimum_lattice_thermal_conductivity_W_per_m_K": 1.0}, "structure": {"cell": {"a": 14.557, "b": 4.386, "c": 8.491, "beta": 107.18}, "sites": [["La", "8f", 0.1708, 0.0065, 0.0853], ["Se", "4e", 0, 0.4542, 0.25], ["O", "8f", 0.001, 0.2301, 0.4067], ["O", "8f", 0.0985, 0.3397, 0.7982], ["O", "8f", 0.2463, 0.4811, 0.6232]], "relaxed_in": "r²SCAN", "starting_structure": "a calculated one from the Open Quantum Materials Database"}, "ground_state": {"method": "r²SCAN", "program": "dft", "energy_above_hull_meV_per_atom": 0, "magnetic_order": "none"}, "run_times": {"this_property": ["r²SCAN relaxation in a fixed cell for the elastic constants, 9 runs (18 atoms, 80 k-points): from 9 s (1 step) to 33 s (6 steps) on 16 vCPUs (AMD EPYC), summing to 3.0 min."]}}